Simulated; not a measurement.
{"what": "the O 1s and Ta 4f XPS lines at a defect", "defect": "O in place of N", "place": "in the electrode's outer plane at interface 1", "stack": "amorphous SiO₂ between TaN(001) electrodes with 4.0 more O per nm²", "model": "The clean cell has 281 atoms and an area of 126 Å², with sides of 11.2 and 11.2 Å. It repeats the electrode and the oxide with no vacuum, so it's a shorted capacitor with two interfaces, whose outer planes of metal are 19.9 Å apart. The electrode is 5 atomic planes of stoichiometric rock-salt TaN(001). It has r²SCAN's lattice. The oxide has 5 O atoms beyond its formula for each interface. The learned potential PET-MAD melted the oxide and cooled it over 19 ps to its bulk's density, with springs that kept the electrode whole, the silica fully bonded and the layers from mixing. r²SCAN took the lowest of 3 such stacks, tried 28 local disturbances on it (none of the last round lowered it by over 0.06 eV), and relaxed its atoms and period. It is one model, and a real interface has many structures. A barrier comes from a straight line through the oxide's inner potentials, extended towards the metal, though in a glass they can bend. ", "method": "XPS binding energies by ΔSCF in VASP 6.6.1, with plane waves to 420 eV and PAW potentials, in the meta-GGA r²SCAN, the meta-GGA LAK and the GGA PBEsol, each self-consistent. A binding energy is the total energy with one core electron taken from one atom, less the ground state's, with the atoms held. The valence electrons relax about the hole. The hole is spherical and has no spin, and the other core electrons are frozen, so there are no multiplets, spin–orbit splittings, satellites or widths. The structures were relaxed beforehand in our DFT code's r²SCAN. The runs have the one k-point (¼, ¼, 0), 0.2 eV of Gaussian smearing and no spin. The electron goes to the Fermi level, so the cell stays neutral. The hole's periodic images are removed by this study's own model of a Gaussian charge between grounded plates, with the oxide's calculated optical permittivity. The metal's electrons screen the hole, partly on its own atom, whose gain is counted in the bands within about 1 eV of the Fermi level. Holes are made only in the metal and within about 5.5 Å of it, since in so small a cell a further one and its images can pull the oxide's conduction band down to the Fermi level. The defect has the lowest form that a search found near its site, from starts that were built by rule or proposed by learned potentials. It's named as it was built, and its bonds show what it became. Only a few of the added and near atoms have a hole. Most near ones were picked for a bond to an added atom or for the largest change of their potential in our DFT code, so they aren't typical. The Fermi level sets its charge. Its own images are removed by that model too, with the static permittivity and a charge that is fitted to the far atoms' levels. The PAW files are N, O, Si_GW and Ta_sv_GW. Where mixing didn't settle, a run went on by direct minimisation, and any error from FEXCP is that first try's.", "known_errors": "Against measurements, this study's HSE06 values (r²SCAN's at metals) were off on average by 0.32 eV (28.4%) in 55 shifts of atoms at interfaces or defects (with the right sign in 50 of the 51 of 0.3 eV or more), 0.33 eV (12.1%) in 16 shifts between layers (with the right sign in 16 of the 16 of 0.3 eV or more) and 0.42 eV (42% of a typical shift of 1 eV) in 38 lines counted from another element's or from a metal's Fermi level. Our marks are 25% with nine right signs in ten for each of the first two groups, and 0.5 eV for the third. By those, the first misses. Without GeO₂'s values, whose miss led us to change Ge's PAW file, the first group was 0.29 eV (26.6%) off, and the first misses. 49 more measured values have no calculated one. A measured peak's assignment to a bonding is itself often inferred, and some were measured on another shell, as Ga's and Ge's 3d. Of the shifts in the first two groups, O's 12 were 0.50 eV (32.1%) off. As a test of the frozen core, HSE06's shifts between gas molecules were set against all-electron ΔSCF in PySCF: O 1s was, on average over 15 shifts, 0.02 eV (1%) off; Ta 4f was, in one shift, 0.02 eV (1%) too small. The oxide's binding energies include this model's interface dipole, and are probably too high: against 18 measurements, such stacks' barriers for electrons in our DFT code's HSE06 were 0.8 eV off on average (25%) with oxidised interfaces and 1.3 eV (42%) with stoichiometric ones, mostly too low. In r²SCAN, in two stacks on Ru, a 4 × 4 mesh of k-points lowered the metal's line by 0.12 to 0.13 eV, which can be most of a metal atom's shift, and six of the oxide's by up to 0.06 eV (6% of a shift of 1 eV). In four stacks, twice the area moved eight of the oxide's lines by −0.07 to +0.12 eV. It raised most those whose hole draws part of an electron into the oxide, as happens where the barrier is low. ", "conventions": "A shift is positive where the binding energy is higher, and counts from a layer's mean line in the clean stack: O 1s from that of the amorphous SiO₂ and Ta 4f from that of the electrode. A mean line is that of the layer's regular inner atoms, with their mean initial state and the mean screening of up to three of them. In the oxide they are those 3 to 5.5 Å from the metal, which screens them more than it would a thick film, and so unevenly that this zero is uncertain by a few tenths of an eV. A shift's initial-state part is that of the core's Kohn–Sham level in the ground state, and its final-state part is the rest, which comes from how the hole is screened. Each binding energy is calculated as a difference from the same line in a gas, and put on an absolute scale by the measured O 1s at 539.9 eV in H₂O (as given in Huang, J. Chem. Theory Comput., 20, 7990, 2024). A shift uses no measured value. Bader charges are our DFT code's, in r²SCAN, without the hole. Atoms keep their numbers in the clean stack. A depth counts from the plane that divides two layers, which an interface's own atoms can lie on either side of. Added atoms follow the last. A change is an atom's binding energy with the defect, less its own in the clean stack. Places in Å count from the defect's centre, with z across the layers.", "mean_lines_of_the_clean_stack": [{"line": "Ta 4f", "layer": "electrode", "inner_atoms": 13, "of_which_a_hole_counts_in_the_mean": 1, "shift_eV": "the zero", "Ta 4f binding energy from the Fermi level, less that of gaseous TaF₅ from the vacuum, eV": {"r²SCAN": -11.82, "LAK": -11.73, "PBEsol": -11.35}, "standard_deviation_of_their_initial_state_shifts_in_PBEsol_eV": 0.19}, {"line": "O 1s", "layer": "amorphous SiO₂", "inner_atoms": 32, "of_which_a_hole_counts_in_the_mean": 3, "shift_eV": "the zero", "standard_deviation_of_their_initial_state_shifts_in_PBEsol_eV": 0.16, "part of the line that is screening by the other layers, in the continuum model, eV": -0.48}], "the_same_atoms_in_the_clean_stack": [{"atom": "Ta109", "place": "in the electrode's outer plane at interface 1", "bonds_angstrom": {"O276": 1.918, "N105": 2.143, "N79": 2.183, "N115": 2.185, "N107": 2.213, "N106": 2.311}, "bader_charge": 2.42, "Ta 4f shift, eV": {"r²SCAN": 0.87, "LAK": 0.91, "PBEsol": 0.71}, "parts_of_PBEsol's_shift_eV": {"initial_state": 0.71, "final_state": 0.0}, "Ta 4f binding energy from the Fermi level, less that of gaseous TaF₅ from the vacuum, eV": {"r²SCAN": -10.95, "LAK": -10.82, "PBEsol": -10.64}}, {"atom": "O218", "place": "1.8 Å into the amorphous SiO₂ from the electrode's outer plane at interface 1", "bonds_angstrom": {"Si253": 1.594, "Ta110": 1.892}, "bond_angles_degrees": [177], "bader_charge": -1.47, "parts_of_PBEsol's_shift_eV": {"initial_state": -0.34, "final_state": -1.32}, "O 1s binding energy from the Fermi level, eV": {"r²SCAN": 530.76, "LAK": 530.86, "PBEsol": 530.86}, "its_gain_of_electrons_with_the_hole_in_r²SCAN": -0.01}], "with_the_defect": [{"place": "in the electrode's outer plane at interface 1", "new_bonds_angstrom": {"Ta81–O282": 2.18, "Ta109–O282": 2.3, "Ta110–O282": 2.28, "Ta123–O282": 2.43, "Ta130–O282": 2.59}, "atoms_with_a_hole": [{"atom": "O282", "which": "added", "place": "in the electrode's outer plane at interface 1", "bonds_angstrom": {"Ta81": 2.179, "Ta110": 2.281, "Ta109": 2.299, "Ta123": 2.426, "Ta130": 2.591}, "bader_charge": -1.4, "parts_of_PBEsol's_shift_eV": {"initial_state": 1.08, "final_state": -2.32}, "O 1s binding energy from the Fermi level, eV": {"r²SCAN": 531.17, "LAK": 531.19, "PBEsol": 531.29}}, {"atom": "Ta109", "which": "bonded to the added O", "place": "in the electrode's outer plane at interface 1", "bonds_angstrom": {"O276": 1.925, "N115": 2.126, "N106": 2.137, "N79": 2.162, "O282": 2.299, "N107": 2.311}, "bader_charge": 2.35, "Ta 4f shift, eV": {"r²SCAN": 0.65, "LAK": 0.68, "PBEsol": 0.5}, "parts_of_PBEsol's_shift_eV": {"initial_state": 0.51, "final_state": -0.01}, "Ta 4f binding energy from the Fermi level, less that of gaseous TaF₅ from the vacuum, eV": {"r²SCAN": -11.17, "LAK": -11.05, "PBEsol": -10.85}, "change_eV": {"r²SCAN": -0.22, "LAK": -0.23, "PBEsol": -0.21}, "parts_of_PBEsol's_change_eV": {"initial_state": -0.2, "final_state": -0.01}}, {"atom": "O218", "which": "3.1 Å from the defect's centre", "place": "1.8 Å into the amorphous SiO₂ from the electrode's outer plane at interface 1", "bonds_angstrom": {"Si253": 1.597, "Ta110": 1.879}, "bond_angles_degrees": [176], "bader_charge": -1.46, "parts_of_PBEsol's_shift_eV": {"initial_state": -0.17, "final_state": -1.31}, "O 1s binding energy from the Fermi level, eV": {"r²SCAN": 530.97, "LAK": 531.06, "PBEsol": 531.04}, "its_gain_of_electrons_with_the_hole_in_r²SCAN": -0.02, "change_eV": {"r²SCAN": 0.2, "LAK": 0.2, "PBEsol": 0.18}, "parts_of_PBEsol's_change_eV": {"initial_state": 0.17, "final_state": 0.01}}], "near_atoms_angstrom": {"O282": [0.0, 0.0, 0.0], "Ta81": [0.01, -0.02, -2.18], "Ta110": [-2.23, -0.49, 0.1], "Ta109": [0.66, -2.19, 0.25], "Ta123": [-0.35, 2.37, 0.36], "Ta130": [2.48, 0.71, 0.18], "O240": [-0.1, 2.27], "N103": [2.11, 0.4, -1.92], "N79": [0.41, -2.16, -1.9], "N89": [-0.32, 2.18, -1.9], "N80": [-2.17, -0.2, -2.06], "N107": [-1.62, -2.53, 0.08], "N120": [-2.41, 1.79, 0.25], "N115": [2.68, -1.52, 0.06], "O218": [-2.36, -0.53, 1.97], "O276": [0.33, -2.3, 2.14], "N111": [1.9, 2.71, 0.2]}, "PBEsol's initial-state changes of the near atoms' lines, with no hole, eV": {"Ta81 4f": 0.14, "Ta110 4f": 0.09, "Ta109 4f": -0.2, "Ta123 4f": -0.03, "Ta130 4f": -0.24, "O240 1s": 0.07, "N103 1s": -0.01, "N79 1s": -0.02, "N89 1s": 0.1, "N80 1s": 0.11, "N107 1s": -0.01, "N120 1s": 0.08, "N115 1s": 0.06, "O218 1s": 0.17, "O276 1s": -0.05, "N111 1s": 0.1}}], "agreement_of_the_functionals_on_the_changes": {"margin": 0.1, "all methods": {"on_each_atom's_sign": {"agree": 2, "disagree": 0}, "on_each_pair's_order": {"agree": 1, "disagree": 0}}, "LAK against r²SCAN": {"on_each_atom's_sign": {"agree": 2, "disagree": 0}, "on_each_pair's_order": {"agree": 1, "disagree": 0}, "mean_difference": -0.005, "mean_absolute_difference_as_percent_of_the_mean_size": 2.4, "mean_absolute_difference_in_changes_between_atoms_as_percent_of_their_mean_size": 2.4}, "PBEsol against r²SCAN": {"on_each_atom's_sign": {"agree": 2, "disagree": 0}, "on_each_pair's_order": {"agree": 1, "disagree": 0}, "mean_difference": -0.005, "mean_absolute_difference_as_percent_of_the_mean_size": 7.1, "mean_absolute_difference_in_changes_between_atoms_as_percent_of_their_mean_size": 7.1}}, "median minutes for one hole on 32 CPUs, with each functional starting from the last one's orbitals": {"PBEsol": 10.4, "r²SCAN": 6.7, "LAK": 5.6}, "run_times": ["single points of the ground state in VASP, in PBEsol, then r²SCAN, then LAK, 2 runs (281 atoms): 2,411 to 2,733 s each on 32 vCPUs (AMD EPYC, Intel Xeon).", "single points with a core hole in VASP, in PBEsol, then r²SCAN, then LAK, 9 runs (281 atoms): 949 to 3,781 s each on 32 vCPUs (AMD EPYC, Intel Xeon)."]}